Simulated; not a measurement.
{"material": "amorphous Sc₀.₈Y₀.₂O₁.₅ on monolayer MoS₂", "family": "amorphous insulators on monolayer channels", "design": {"channel": "MoS2", "host": "Sc", "guest": "Y", "share": 0.2, "nitrogen": 0}, "what": "one periodic stack of amorphous Sc₀.₈Y₀.₂O₁.₅ and monolayer MoS₂, with two interfaces", "formula": "Mo12Sc37Y9H8O73S24", "method": "A stack is periodic, with one perfect trigonal prismatic sheet of 12 formula units between the two faces of a film of the insulator. The film was melted and quenched alone by the learned potential PET-MAD, with every mass set to 25 u, and four hydrogens on each face, which extra anions balance (two H₂O in an oxide). Restraints kept it within 21 Å, the anions apart, and each hydrogen on an anion near its face. That potential, with D3's dispersion, laid the sheet on the film and set the stack's height. Then r²SCAN+rVV10 relaxed its atoms for up to about eight steps at Γ, and r²SCAN at one other k-point lined up the sheet and the film's middle by the potentials at their atoms. The insulator's edges are medians over 5 cells of the glass alone, which PET-MAD quenched and r²SCAN relaxed. They are from PBE0 with 1/ε∞ of exact exchange, in one snapshot of PET-MAD's zero-point and 300 K vibrations. The sheet is cut from the 2H crystal, as r²SCAN+rVV10 relaxes that. Its edges are the free sheet's in HSE06, each moved as spin–orbit coupling moves r²SCAN's. The code is our DFT code, but for the crystal, the spin–orbit shifts and the glass's ε∞, which are VASP's. VASP is version 6.6.1, in our patched build r9 for the channel, and our patched build r10 for the permittivity. Stacks and cells of the glass are tested by their structures, with limits of our own, and those that fail are left out of the means. A stack fails if its film flew apart in the melt, if its film is polarised, if it holds a molecule of N₂, or if it partly crystallised. A cell of the glass fails for either of the last two reasons, and also counts as partly crystallised if neighbouring cations' bond-order vectors q₆ overlap by over 0.5 on average. One with a bond between two anions is also run in r²SCAN on 2×2×2 k-points, and fails unless it has a gap of at least 0.5 eV there. Any that fail several tests are counted under only one. The method's own check against measurements was made without these tests. A film counts as polarised if its ions' formal charges, such as −2 for O, add up to a dipole of over 15 e Å, or if its potential varies by over 1 eV with depth. That potential is r²SCAN's at the atoms, less the bulk glass's, averaged over each of six layers 3 Å deep, and without the part that the two surfaces share in the median of this design's films. PET-MAD gives forces in two ways, as the gradient of its energy and by a quicker direct prediction, which needn't agree with it. The glass alone was quenched with the gradient. The stacks, and the glasses in the method's own check against measurements, were quenched with the direct forces.", "check_against_measurements": {"summary": "This method failed its check, against 20 barriers for holes by photoemission on MoS₂ and WS₂ of one or more layers. A change of insulator was 1.31 eV off (root mean square), where 0.5 was allowed and predicting no change gives 1.28. The values were 1.0 eV off, and the worst, one each of TiO₂ and ZnO, 2.5 eV. Three changes of channel on silica were 0.95 eV off, against 0.57. Six conduction edges by internal photoemission were from 0.4 eV too low to 1.4 eV too high. These figures are from before hydrogen was tethered to the anions in the melt. The channel's gap, which the barrier for electrons subtracts, is unchecked, as are the density, the permittivity and the bonds.", "properties": {}}, "caveats": ["A stack has a gap if r²SCAN gives it over 0.3 eV at its one k-point. The others are averaged in, and the mean is unsound if they are the majority.", "By our own rule, a cell is partly crystallised if its cations' strongest Bragg peak is over half a perfect crystal's. Glassy ones have 0.15 to 0.4 of it, and some lie between.", "The hybrid's gaps of these glasses can miss those of real films by about 2 eV either way. Silica's is 9.9 eV against a measured 8.9 (Afanas'ev and Stesmans, 2000).", "The quick quench leaves defects in some films, such as molecules of water, or silicon with under four anions."], "caution": "Some of these results are doubtful; see the notes after them.", "this_stack": {"electron_barrier_ev": 2.955, "hole_barrier_ev": 0.856, "r2scan_gap_at_one_k_point_ev": 1.506}, "mean_of_all_stacks": {"electron_barrier_ev": 3.258, "hole_barrier_ev": 0.554, "percent_with_a_gap": 100.0}, "stacks_in_the_mean": "14 of 16", "partly_crystallised": false, "strongest_bragg_peak_of_the_cations": 0.214, "closest_pair_across_without_hydrogen": {"atoms": "S–O", "angstrom": 2.38}, "hydrogens_on_no_anion": 0, "oxygens_with_two_or_more_hydrogens": 0, "quench_ps": 14.7, "structure_from_learned_potential": {"lattice_angstrom": [[11.0, 0.0, 0.0], [-5.5, 9.526, 0.0], [0.0, 0.0, 22.205]], "sites_fractional": [["Mo", 0.17, 0.6521, 0.0723], ["S", 0.8371, 0.3197, 0.0023], ["S", 0.8369, 0.3191, 0.1428], ["Mo", 0.3387, 0.9838, 0.0736], ["S", 0.0024, 0.6522, 0.0028], ["S", 0.0039, 0.6523, 0.1432], ["Mo", 0.17, 0.1527, 0.0733], ["S", 0.8379, 0.8201, 0.0024], ["S", 0.8359, 0.8198, 0.1425], ["Mo", 0.3372, 0.4865, 0.0714], ["S", 0.0037, 0.1518, 0.0024], ["S", 0.0016, 0.1526, 0.1425], ["Mo", 0.5039, 0.8193, 0.0712], ["S", 0.1689, 0.4852, 0.0017], ["S", 0.1701, 0.4852, 0.1415], ["Mo", 0.5042, 0.3188, 0.0726], ["S", 0.1733, 0.9864, 0.0053], ["S", 0.1706, 0.9846, 0.1424], ["Mo", 0.6697, 0.6524, 0.0721], ["S", 0.3367, 0.3178, 0.0024], ["S", 0.338, 0.3214, 0.1426], ["Mo", 0.8366, 0.9866, 0.0722], ["S", 0.5041, 0.6527, 0.0011], ["S", 0.5026, 0.6541, 0.1409], ["Mo", 0.6713, 0.1523, 0.0723], ["S", 0.3359, 0.8184, 0.0019], ["S", 0.3381, 0.8166, 0.1431], ["Mo", 0.8373, 0.4851, 0.0728], ["S", 0.5031, 0.1508, 0.003], ["S", 0.5043, 0.1521, 0.1424], ["Mo", 0.0034, 0.8181, 0.0726], ["S", 0.6715, 0.4862, 0.0026], ["S", 0.6713, 0.486, 0.1418], ["Mo", 0.0024, 0.3185, 0.0722], ["S", 0.6712, 0.9866, 0.0015], ["S", 0.6699, 0.9851, 0.1419], ["Sc", 0.6016, 0.0248, 0.8157], ["O", 0.6882, 0.3024, 0.396], ["O", 0.5935, 0.3483, 0.6187], ["Sc", 0.7469, 0.85, 0.7943], ["Sc", 0.0821, 0.0387, 0.7487], ["O", 0.2971, 0.5039, 0.3991], ["Sc", 0.1747, 0.5714, 0.6792], ["Sc", 0.8964, 0.2469, 0.7552], ["O", 0.4811, 0.995, 0.3017], ["O", 0.8043, 0.8121, 0.3976], ["Sc", 0.8387, 0.4615, 0.4583], ["O", 0.2971, 0.9059, 0.6158], ["Sc", 0.0764, 0.4325, 0.5392], ["O", 0.8059, 0.9929, 0.6276], ["O", 0.8404, 0.9716, 0.4833], ["O", 0.757, 0.0374, 0.7548], ["Sc", 0.752, 0.453, 0.3206], ["O", 0.5554, 0.8261, 0.8253], ["O", 0.4037, 0.1204, 0.5427], ["O", 0.5182, 0.8316, 0.604], ["O", 0.8821, 0.674, 0.2925], ["O", 0.5453, 0.7253, 0.3403], ["O", 0.5383, 0.3179, 0.8722], ["O", 0.9426, 0.6779, 0.4679], ["Y", 0.1064, 0.7367, 0.5664], ["O", 0.1112, 0.941, 0.5369], ["O", 0.6186, 0.1079, 0.6202], ["O", 0.3223, 0.5135, 0.6943], ["O", 0.0803, 0.6998, 0.6722], ["O", 0.056, 0.2078, 0.7212], ["O", 0.8812, 0.9213, 0.2901], ["O", 0.9049, 0.8321, 0.7469], ["O", 0.257, 0.5324, 0.2874], ["O", 0.2132, 0.6143, 0.5886], ["Y", 0.0393, 0.1767, 0.6203], ["Sc", 0.312, 0.6891, 0.4525], ["Y", 0.045, 0.7416, 0.3712], ["O", 0.7401, 0.6981, 0.8479], ["O", 0.4135, 0.1059, 0.3997], ["Y", 0.3892, 0.1396, 0.8064], ["O", 0.6391, 0.4322, 0.4951], ["O", 0.4748, 0.5101, 0.7855], ["O", 0.2716, 0.2524, 0.6038], ["O", 0.5165, 0.5286, 0.5884], ["Y", 0.8754, 0.5384, 0.7109], ["O", 0.564, 0.5728, 0.2567], ["O", 0.8534, 0.5404, 0.8089], ["Sc", 0.834, 0.8255, 0.6619], ["Sc", 0.47, 0.9773, 0.5562], ["O", 0.9939, 0.3508, 0.6225], ["Y", 0.3499, 0.1117, 0.3031], ["Sc", 0.2689, 0.0321, 0.4695], ["O", 0.8029, 0.7721, 0.5646], ["O", 0.1854, 0.9027, 0.7852], ["O", 0.8511, 0.3181, 0.5104], ["O", 0.0843, 0.9676, 0.4144], ["Sc", 0.7228, 0.5609, 0.5741], ["Sc", 0.4401, 0.6711, 0.767], ["O", 0.2184, 0.6953, 0.3684], ["Sc", 0.9396, 0.0221, 0.3681], ["O", 0.4691, 0.8684, 0.4034], ["Sc", 0.6948, 0.8922, 0.5507], ["Sc", 0.6388, 0.8456, 0.4216], ["Sc", 0.7269, 0.7188, 0.3166], ["O", 0.5185, 0.7332, 0.4948], ["O", 0.5073, 0.0243, 0.7364], ["Y", 0.973, 0.778, 0.8415], ["Sc", 0.2059, 0.3246, 0.4529], ["O", 0.2889, 0.8438, 0.4946], ["Sc", 0.2855, 0.7918, 0.8339], ["O", 0.1018, 0.9431, 0.9058], ["O", 0.4268, 0.9884, 0.8582], ["O", 0.0333, 0.4713, 0.7453], ["Sc", 0.5807, 0.0776, 0.3796], ["Sc", 0.4184, 0.5005, 0.3279], ["Sc", 0.6298, 0.9583, 0.678], ["O", 0.5659, 0.3433, 0.7502], ["Sc", 0.5576, 0.2044, 0.6864], ["Sc", 0.2418, 0.0588, 0.6116], ["O", 0.9328, 0.5013, 0.3638], ["O", 0.329, 0.1041, 0.699], ["O", 0.2772, 0.4802, 0.5144], ["O", 0.0212, 0.3072, 0.8327], ["O", 0.0502, 0.9861, 0.6553], ["O", 0.7486, 0.2316, 0.8257], ["O", 0.2261, 0.1839, 0.8068], ["O", 0.6393, 0.5172, 0.3646], ["Sc", 0.641, 0.497, 0.823], ["Sc", 0.7913, 0.3103, 0.6013], ["O", 0.3132, 0.7454, 0.736], ["Sc", 0.5179, 0.331, 0.4146], ["O", 0.6455, 0.027, 0.5021], ["O", 0.0307, 0.2484, 0.3947], ["Y", 0.2189, 0.3688, 0.7866], ["Sc", 0.8544, 0.1577, 0.4664], ["Sc", 0.2643, 0.883, 0.7051], ["O", 0.1551, 0.1027, 0.2623], ["O", 0.6285, 0.7716, 0.7118], ["O", 0.1045, 0.6879, 0.8724], ["Sc", 0.105, 0.4727, 0.3692], ["O", 0.3384, 0.2578, 0.4695], ["O", 0.2594, 0.5816, 0.8271], ["Sc", 0.4082, 0.6234, 0.5719], ["O", 0.741, 0.6107, 0.6674], ["O", 0.9452, 0.9996, 0.8269], ["O", 0.3763, 0.3082, 0.3453], ["O", 0.8875, 0.5276, 0.5823], ["O", 0.5947, 0.2871, 0.2725], ["Sc", 0.3998, 0.7922, 0.3211], ["Y", 0.5091, 0.4719, 0.686], ["O", 0.043, 0.2352, 0.5179], ["O", 0.1678, 0.8881, 0.2976], ["Sc", 0.9332, 0.8536, 0.4841], ["Sc", 0.4452, 0.3259, 0.5505], ["O", 0.0879, 0.5296, 0.4597], ["Sc", 0.0196, 0.8833, 0.2492], ["Sc", 0.0385, 0.4967, 0.8363], ["O", 0.757, 0.0469, 0.3845], ["O", 0.7794, 0.3094, 0.695], ["H", 0.6186, 0.2371, 0.2435], ["H", 0.2349, 0.5158, 0.2451], ["H", 0.1413, 0.1711, 0.2411], ["H", 0.5732, 0.506, 0.232], ["H", 0.5341, 0.3026, 0.9149], ["H", 0.9709, 0.0858, 0.8483], ["H", 0.1084, 0.0315, 0.8964], ["H", 0.7208, 0.298, 0.8383]]}, "structure_after_r2scan": {"lattice_angstrom": [[11.0, 0.0, 0.0], [-5.5, 9.526, 0.0], [0.0, 0.0, 22.205]], "sites_fractional": [["Mo", 0.1969, 0.6423, 0.0694], ["S", 0.8634, 0.3107, 0.9985], ["S", 0.8641, 0.3084, 0.1401], ["Mo", 0.3649, 0.9747, 0.0715], ["S", 0.0287, 0.6418, 0.0003], ["S", 0.0313, 0.6418, 0.1409], ["Mo", 0.197, 0.1409, 0.0698], ["S", 0.8636, 0.8068, 0.9999], ["S", 0.8635, 0.8101, 0.1399], ["Mo", 0.3637, 0.4759, 0.0686], ["S", 0.0317, 0.1419, 0.9984], ["S", 0.0291, 0.1427, 0.1385], ["Mo", 0.5306, 0.8089, 0.0678], ["S", 0.1965, 0.4761, 0.9982], ["S", 0.1966, 0.4748, 0.1387], ["Mo", 0.5299, 0.3086, 0.0702], ["S", 0.1998, 0.9745, 0.0004], ["S", 0.1975, 0.9748, 0.1408], ["Mo", 0.6953, 0.6417, 0.0701], ["S", 0.363, 0.3075, 0.9993], ["S", 0.363, 0.3096, 0.1401], ["Mo", 0.864, 0.976, 0.0684], ["S", 0.5309, 0.6416, 0.9977], ["S", 0.5282, 0.644, 0.1383], ["Mo", 0.6981, 0.1429, 0.0691], ["S", 0.3623, 0.8094, 0.9986], ["S", 0.365, 0.8064, 0.1402], ["Mo", 0.8633, 0.4756, 0.0706], ["S", 0.5294, 0.1414, 0.9999], ["S", 0.5324, 0.1425, 0.1402], ["Mo", 0.0317, 0.809, 0.07], ["S", 0.6973, 0.4762, 0.0], ["S", 0.6961, 0.4756, 0.1405], ["Mo", 0.0296, 0.3088, 0.0686], ["S", 0.698, 0.9769, 0.9977], ["S", 0.6968, 0.9749, 0.1387], ["Sc", 0.5948, 0.0326, 0.8156], ["O", 0.6811, 0.3035, 0.3969], ["O", 0.5885, 0.3535, 0.6187], ["Sc", 0.7384, 0.8551, 0.7946], ["Sc", 0.0763, 0.0419, 0.7495], ["O", 0.2898, 0.5064, 0.3997], ["Sc", 0.1632, 0.5716, 0.6792], ["Sc", 0.8905, 0.2502, 0.7552], ["O", 0.4755, 0.9979, 0.3036], ["O", 0.7957, 0.8105, 0.3977], ["Sc", 0.8309, 0.4645, 0.4604], ["O", 0.2897, 0.9097, 0.6174], ["Sc", 0.0692, 0.436, 0.5403], ["O", 0.7978, 0.9973, 0.628], ["O", 0.8328, 0.9737, 0.4821], ["O", 0.7474, 0.0409, 0.7548], ["Sc", 0.7441, 0.4527, 0.322], ["O", 0.545, 0.8322, 0.8251], ["O", 0.3954, 0.1239, 0.5445], ["O", 0.5112, 0.8359, 0.6043], ["O", 0.8759, 0.6752, 0.2924], ["O", 0.5396, 0.7271, 0.3384], ["O", 0.5272, 0.3221, 0.8731], ["O", 0.9354, 0.6809, 0.4684], ["Y", 0.0989, 0.7407, 0.5679], ["O", 0.1032, 0.9448, 0.5381], ["O", 0.6102, 0.1119, 0.6207], ["O", 0.3157, 0.5206, 0.6946], ["O", 0.0703, 0.7021, 0.6731], ["O", 0.0506, 0.2132, 0.7222], ["O", 0.8815, 0.9259, 0.2917], ["O", 0.8959, 0.8337, 0.7476], ["O", 0.2537, 0.5397, 0.2875], ["O", 0.2056, 0.619, 0.589], ["Y", 0.0315, 0.1804, 0.6212], ["Sc", 0.3034, 0.6908, 0.454], ["Y", 0.0373, 0.7428, 0.373], ["O", 0.7311, 0.7031, 0.8487], ["O", 0.4067, 0.1074, 0.4021], ["Y", 0.3836, 0.1466, 0.8054], ["O", 0.6315, 0.4347, 0.4955], ["O", 0.4646, 0.5126, 0.7867], ["O", 0.2638, 0.2569, 0.6049], ["O", 0.5095, 0.5324, 0.589], ["Y", 0.8649, 0.5412, 0.7132], ["O", 0.5583, 0.5633, 0.2565], ["O", 0.8436, 0.5426, 0.8113], ["Sc", 0.8258, 0.8291, 0.6627], ["Sc", 0.4612, 0.9807, 0.557], ["O", 0.989, 0.3577, 0.6244], ["Y", 0.3439, 0.1125, 0.3058], ["Sc", 0.2603, 0.0353, 0.471], ["O", 0.7951, 0.7764, 0.5648], ["O", 0.1765, 0.9112, 0.7867], ["O", 0.8431, 0.3197, 0.5115], ["O", 0.0766, 0.9716, 0.4156], ["Sc", 0.715, 0.5651, 0.5744], ["Sc", 0.4316, 0.6748, 0.7667], ["O", 0.2098, 0.6961, 0.3697], ["Sc", 0.929, 0.022, 0.3719], ["O", 0.4605, 0.8656, 0.4044], ["Sc", 0.6875, 0.896, 0.5506], ["Sc", 0.6297, 0.843, 0.4218], ["Sc", 0.7206, 0.7197, 0.3167], ["O", 0.5114, 0.7355, 0.4959], ["O", 0.4984, 0.03, 0.737], ["Y", 0.9647, 0.7838, 0.8422], ["Sc", 0.198, 0.3275, 0.4542], ["O", 0.2811, 0.8478, 0.4954], ["Sc", 0.2819, 0.796, 0.8344], ["O", 0.0621, 0.9425, 0.9127], ["O", 0.4196, 0.9958, 0.8587], ["O", 0.0232, 0.4745, 0.7463], ["Sc", 0.5728, 0.077, 0.3832], ["Sc", 0.4112, 0.5021, 0.3288], ["Sc", 0.6209, 0.9623, 0.6781], ["O", 0.5627, 0.3522, 0.7499], ["Sc", 0.5506, 0.2096, 0.6863], ["Sc", 0.2338, 0.0628, 0.613], ["O", 0.9248, 0.5036, 0.3653], ["O", 0.3208, 0.11, 0.7001], ["O", 0.2697, 0.4839, 0.5153], ["O", 0.0139, 0.3125, 0.8341], ["O", 0.0424, 0.9894, 0.6563], ["O", 0.7422, 0.2398, 0.8245], ["O", 0.2182, 0.1872, 0.8098], ["O", 0.6326, 0.5185, 0.3655], ["Sc", 0.6305, 0.5016, 0.8246], ["Sc", 0.7838, 0.315, 0.6021], ["O", 0.3046, 0.7497, 0.737], ["Sc", 0.5116, 0.333, 0.4159], ["O", 0.6371, 0.03, 0.5014], ["O", 0.022, 0.2509, 0.396], ["Y", 0.2116, 0.3723, 0.7886], ["Sc", 0.8474, 0.1613, 0.467], ["Sc", 0.2533, 0.8851, 0.7063], ["O", 0.16, 0.1027, 0.2544], ["O", 0.6208, 0.7747, 0.7124], ["O", 0.0992, 0.6953, 0.8721], ["Sc", 0.0961, 0.4745, 0.3707], ["O", 0.3315, 0.261, 0.4705], ["O", 0.2515, 0.5857, 0.8275], ["Sc", 0.4006, 0.6273, 0.5734], ["O", 0.7347, 0.6151, 0.6671], ["O", 0.9375, 0.0051, 0.825], ["O", 0.3672, 0.3089, 0.3461], ["O", 0.8803, 0.5307, 0.5805], ["O", 0.5844, 0.2869, 0.2729], ["Sc", 0.3913, 0.7925, 0.322], ["Y", 0.5024, 0.478, 0.6866], ["O", 0.0346, 0.2376, 0.5189], ["O", 0.1621, 0.8886, 0.2996], ["Sc", 0.9258, 0.8558, 0.4857], ["Sc", 0.4369, 0.3291, 0.5516], ["O", 0.08, 0.5307, 0.4603], ["Sc", 0.0152, 0.8841, 0.2511], ["Sc", 0.0304, 0.5018, 0.8366], ["O", 0.7476, 0.0459, 0.3853], ["O", 0.7715, 0.3126, 0.6955], ["H", 0.6057, 0.2207, 0.2537], ["H", 0.2323, 0.5226, 0.245], ["H", 0.1372, 0.1753, 0.2482], ["H", 0.5648, 0.4867, 0.2386], ["H", 0.5389, 0.2935, 0.9125], ["H", 0.9644, 0.0894, 0.8482], ["H", 0.1027, 0.036, 0.8962], ["H", 0.7257, 0.3176, 0.8289]]}, "definitions": "The barrier for holes is the channel's valence edge less the insulator's, and that for electrons is the insulator's conduction edge less the channel's. By our own rule, the glass's valence edge passes over one filled level for every 20 anions, which in oxides usually puts it 0.2 to 0.7 eV under the highest, and with nitrogen can put it further. Its conduction edge passes over up to as many empty levels that are spread over fewer than ten atoms.", "notes_on_the_results": {"caveats": ["The barriers rest on the dipoles of the film's faces, which the potential and the assumed amount of hydrogen set, and the standard errors leave that out. The potential feels no long-range field, and nothing keeps a film unpolarised. So a stack's barriers are for the film's middle, between faces whose own can differ by up to 1 eV in the stacks that count. An insulator that is grown on a sheet may meet it quite differently, and its screening of the sheet's gap isn't included."]}, "run_times": ["r²SCAN and HSE06 on the channel in our DFT code, 2 runs (3 to 12 atoms): 8 to 30 s each on 16 vCPUs (AMD EPYC, Intel Xeon).", "melt and quench of the film with PET-MAD, 16 runs (127 atoms): 1,062 to 2,477 s each on 4 vCPUs (AMD EPYC, Intel Xeon).", "relaxation of the sheet on the film with PET-MAD and D3, 16 runs (163 atoms): 277 to 875 s each on 4 vCPUs (AMD EPYC, Intel Xeon).", "r²SCAN+rVV10 relaxation of the stack in our DFT code, 16 runs (163 atoms): 62 to 233 s each on 16 vCPUs (AMD EPYC, Intel Xeon).", "melt, quench and vibrations of the glass with PET-MAD, on its energy's gradient, 6 runs (100 atoms): 3,482 to 4,461 s each on 4 vCPUs (AMD EPYC).", "r²SCAN relaxation of the glass in our DFT code, 6 runs (100 atoms): 92 to 617 s each on 16 vCPUs (AMD EPYC, Intel Xeon).", "levels of the glass in our DFT code, once with HSE06 and twice with dielectric-dependent PBE0, 6 runs (100 atoms): 216 to 330 s each on 16 vCPUs (AMD EPYC, Intel Xeon)."]}